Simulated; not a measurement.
{"formula": "CuWO4", "space_group": "P-1", "property": "a magnetic insulator's quasiparticle gap, and each spin's band edges", "method": {"name": "spin-polarised G₀W₀, starting from the crystal as relaxed in r²SCAN", "program": "VASP 6.6.1; our DFT code", "settings": {"start": "HSE06"}, "as_run": ["G₀W₀ from HSE06, by VASP, on its structure and magnetic order from r²SCAN, with the screening's full dependence on frequency and without spin–orbit coupling or phonons.", "The shifts are those of like states in self-consistent r²SCAN+U, at the edges' k-points and others near them in energy. That run has a U of 4 eV, starts from the collinear filling of the d orbitals, and tries no other."], "by_quantity": ["band gap, least direct gap: G₀W₀ from HSE06", "band gap: G₀W₀ from HSE06 with spin–orbit coupling"], "spin_orbit_shift_from": {"band gap": "r²SCAN+U"}, "in_general": "One step of many-body perturbation theory corrects each spin's band edges, in the ground state's magnetic order. Multiplets and phonons are left out, as is spin–orbit coupling unless named. Against 15 magnets' measured, mostly optical gaps, G₀W₀ from r²SCAN missed by 0.35 eV on average. From HSE06 it was near for Mn²⁺, and otherwise 0.8–1.8 eV too wide. In one more, nearly gapless in r²SCAN, both were far too narrow. VASP calculates every self-energy. Our own scripts extrapolate its results in mesh and basis, carry the basis's effect from state to state by a fit, interpolate between k-points, and add spin–orbit shifts from r²SCAN+U, or else PBEsol+U.", "caveats": ["In tests on several magnets, a second GW code with other pseudopotentials gave gaps up to 0.6 eV wider or narrower, which the stated numerical error doesn't cover."]}, "caution": "Some of these results are doubtful; see the notes after them.", "values": {"band_gap_by_G₀W₀_from_HSE06_in_eV": 4.16, "least_direct_gap_within_one_spin_by_G₀W₀_from_HSE06_in_eV": 4.27, "splitting_of_the_conduction_edge_between_the_spins_by_G₀W₀_from_HSE06_in_eV": 0, "splitting_of_the_valence_edge_between_the_spins_by_G₀W₀_from_HSE06_in_eV": 0, "edges_in_opposite_spins_by_G₀W₀_from_HSE06": false, "band_gap_of_the_HSE06_run_from_which_G₀W₀_starts_in_eV": 3.49, "margin_from_the_conduction_edge_up_to_the_lowest_empty_d_level_by_G₀W₀_from_HSE06_in_eV": 0, "band_gap_by_G₀W₀_from_HSE06_with_spin–orbit_coupling_in_eV": 4.14, "splitting_of_the_conduction_edge_between_the_spins_by_G₀W₀_from_HSE06_with_spin–orbit_coupling_in_eV": 0, "margin_from_the_conduction_edge_up_to_the_lowest_empty_d_level_by_G₀W₀_from_HSE06_with_spin–orbit_coupling_in_eV": 0}, "structure": {"cell": {"a": 4.72, "b": 4.874, "c": 5.874, "alpha": 87.78, "beta": 82.03, "gamma": 86.96}, "sites": [["Cu", "2i", 0.0065, 0.2476, 0.3447], ["W", "2i", 0.4779, 0.2551, 0.8279], ["O", "2i", 0.2348, 0.9036, 0.3806], ["O", "2i", 0.2491, 0.4297, 0.649], ["O", "2i", 0.2832, 0.9485, 0.911], ["O", "2i", 0.2858, 0.4289, 0.1206]], "relaxed_in": "r²SCAN", "starting_structure": "a measured one from the Crystallography Open Database"}, "notes_on_the_results": {"notes": ["G₀W₀ from HSE06, by VASP, on its structure and magnetic order from r²SCAN, with the screening's full dependence on frequency and without spin–orbit coupling or phonons.", "Band gap by G₀W₀: 4.16 eV, indirect. The least direct gap is 4.27 eV. That is in the zone of the magnetic cell, which is twice as large as the crystal's primitive cell and folds its bands.", "By their charge within the atoms' spheres, at the nearest k-points that were calculated, the states at the top are 62% O p and 22% Cu d, and those at the bottom 50% Cu d, 26% W d and 13% O p. In these runs HSE06's own gap is 3.49 eV. The electrons' permittivity ε∞, in the RPA on HSE06's orbitals, is 4.2 on the finest mesh. The quasiparticles' weights Z are 0.77 at the top and 0.76 at the bottom.", "Convergence: meshes of 8 and 12 k-points, with the screening and the empty bands cut off at 100 eV, put the two edge states 4.51 eV apart. Extrapolating the mesh changes that by +0.01 eV, and extrapolating the basis by −0.36 eV. These steps are numerical, and only their sum is G₀W₀'s gap. The basis's effect was found by G₀W₀ from r²SCAN on a coarse mesh, with cutoffs of up to 320 eV, and carried to these states by a fit on their orbitals. The gap's numerical error is about ±0.14 eV, mostly from the basis.", "With spin–orbit coupling and the spins along c, the gap is 4.14 eV. The shifts are those of like states in self-consistent r²SCAN+U, at the edges' k-points and others near them in energy. That run has a U of 4 eV, starts from the collinear filling of the d orbitals, and tries no other."], "on_the_method": {"caveats": ["Its least direct gap is in the zone of its magnetic cell, which is larger than the crystal's primitive cell and folds its bands, so an indirect gap can appear direct.", "The gap's numerical error is about ±0.14 eV, mostly from the basis.", "The basis's effect was found from orbitals whose gap on the coarse mesh is 1.3 eV, far from HSE06's. In our tests on three fluorides of Cu and Cr with such a difference, that effect was wrong by up to 0.6 eV, in either direction.", "The numerical error allows only 0.1 eV for this."], "uncertainty_of_the_calculation": {"band gap": "0.14 eV"}}}, "run_times": {"this_calculation": ["Our DFT code, r²SCAN single point with band energies (24 atoms, 160 k-points, bands at 5 k-points, spin-polarised): 20 s on 16 vCPUs (AMD EPYC)."]}}